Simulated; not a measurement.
{"what": "Modifying a surface, as before an etch: added O, on Ge(111), with one Cl on each top Ge atom", "coverage": "3 O atoms in the cell, which is 2.4 per nm², or 1/3 for each (1×1) cell of the unreconstructed face", "series": "The coverage changes, through 1, 2, 3, 9, 18 and 27 in the cell.", "method": "Plane-wave PAW DFT in our DFT code, with a smooth cutoff centred on 570 eV, a Γ-centred 3×3 mesh, a dipole correction, and Gaussian smearing of 0.02 eV, extrapolated to zero. Slabs and gases were relaxed in r²SCAN+rVV10. RPBE, rev-vdW-DF2 and HSE06 are single points on the r²SCAN+rVV10 structures and lattice, and of those only rev-vdW-DF2 has dispersion. The cell keeps the untreated lattice, so a modified layer can be strained. Energies have no zero-point, thermal or spin–orbit terms, and none is a barrier. Each slab's energy had a search for lower electronic states, spin-polarised ones included (a lighter one in HSE06). Each gas is the lowest of a few shapes, in each functional's own lowest spin, which needn't be the measured ground state.", "starting_surface": "Cl₉Ge₅₄H₉, over 124.7 Å². The slab was cut from the bulk crystal, with 3 bilayers and an H-capped back. The lowest bilayer and its H are held.", "search": "Basin hopping with short anneals, on the learned potentials PET-MAD-XS and PET-MAD-S (1.6), which have no spin, tried 5,657 structures, with the added atoms on the surface, in its bonds and beneath it. The surface's own atoms could move, but none was added or lost. A structure didn't count if a molecule had come off, if two like added atoms had bonded, if one lay among the held atoms, or if it stood over 6 Å above the starting top. DFT calculated 15 of them and relaxed 9, with PET-MAD-S choosing the optimiser's steps. The lowest in this cell needn't be the real surface's form, nor one that it can reach.", "known_errors": "This kind's check against measurements passed for structures, and missed for energies and levels. In r²SCAN+rVV10, 25 bond lengths of adatoms on metals, Si and Ge were off by a mean 1.3% (0.03 Å), and the commonest site was right in all 30 layers, though for I on Ni(100) the lowest structure was a rebuilt one, and not the measured overlayer. It overbound H, O, Cl and I on metals by a mean 12% of the bond to the free atom (0.41 eV in 14 cases, against a mark of 8%), and by 28% in the four with a halogen. On those 14, rev-vdW-DF2 erred by 12% and RPBE by 5%. They take the lowest calculated coverage, which can be below the measured one. In r²SCAN+rVV10, eight changes of a work function, ionisation energy or electron affinity were off by a mean 38% (0.51 eV, against a mark of 25%), and 11 of 12 measured signs were right. The largest error was 87% (2.6 eV), for O on diamond, where the search found a rebuilt layer that the real surface needn't have. No binding energy was checked on a semiconductor. Against nine measured enthalpies of reactions among main-group gases, the bare electronic energies were off by a mean 2% (0.16 eV) in r²SCAN+rVV10, 8% in RPBE, 5% in rev-vdW-DF2 and 2% in HSE06. Against four of tungsten's fluorides, which also lack spin–orbit coupling, r²SCAN+rVV10 overbound by a mean 7% (0.9 eV). Removal energies haven't been checked against measurements, and aren't etch rates. They can jump by several eV between coverages, with how well the hole heals. Of about 1,600 whose remaining atoms another calculation also reached, a fifth were over 10% lower with the rest in its lowest known form. RPBE's removal energies can be far below the others'. In one test each on Si, TiN and HfO₂, relaxing the slabs in RPBE at its own volume raised them by 1, 5 and 19% (up to 0.65 eV), which closed under a fifth of that difference. A second search, twice as hard and from another seed, ended over 0.05 eV a cell above or below the first in 3 of 78 plain overlayers, and in 33 of 76 rebuilt layers. Those 33 differed by a median 3% of the mean reaction energy (0.04 eV), and four by over 10%. On the same structures and one k-point, VASP differed from our DFT code by a mean 0.7% in both 173 reaction energies (0.01 eV) and 100 removal energies (0.03 eV). Lower structures can still have been missed. A rebuilt layer's shift of levels depends on the structure that its search ended in, which all the methods share. In 76 such layers a second search moved it by a mean 22% (0.24 eV) in r²SCAN+rVV10, and by up to 2 eV, with a change of sign. It moved 78 plain overlayers' shifts by a mean 4%, and seven of those by 0.05 to 0.5 eV. ", "lowest_structure_in_r²SCAN+rVV10": "Back bonds broken in the cell: 3. Added atoms that lie beneath a neighbour: 2.", "reaction_energies_eV (negative is downhill)": [{"reaction": "1/2 O₂(g) → O(surface)", "mean_from_the_starting_surface": {"r²SCAN+rVV10": -1.98, "RPBE": -1.32, "rev-vdW-DF2": -1.84, "HSE06": -1.71}, "methods_on_its_sign": "they agree", "mean_from_2_to_3_in_the_cell": {"r²SCAN+rVV10": -2.15, "RPBE": -1.36, "rev-vdW-DF2": -1.98, "HSE06": -1.83}}, {"reaction": "O(g) → O(surface)", "mean_from_the_starting_surface": {"r²SCAN+rVV10": -4.81, "RPBE": -4.21, "rev-vdW-DF2": -4.92, "HSE06": -4.42}, "methods_on_its_sign": "they agree"}, {"reaction": "H₂O(g) → O(surface) + H₂(g)", "mean_from_the_starting_surface": {"r²SCAN+rVV10": 0.51, "RPBE": 1.05, "rev-vdW-DF2": 0.59, "HSE06": 0.91}, "methods_on_its_sign": "they agree"}], "taking_off_an_atom": {"about": "The energy to take one atom of the surface into the gas, alone or with ligands from within 5 Å. PET-MAD-S ranked up to 12 unlike atoms that have enough within that reach, mostly with only their own and the nearest others, and DFT relaxed what the easiest of those left behind. That had no further search, so each value is an upper bound on its reaction's energy in this cell. A lone atom was taken from a modified site. Bonds and moves are net changes, since a like atom can drop into the hole. Only these products were tried.", "from_this_surface": [{"leaves_as": "GeCl(g)", "its_unpaired_electrons_in_r²SCAN+rVV10": 1, "energy_eV": {"r²SCAN+rVV10": 3.06, "RPBE": 1.37, "rev-vdW-DF2": 2.53, "HSE06": 2.46}, "methods_on_the_sign": "they agree", "bonds_cut": {"Ge–Ge": 2, "Ge–O": 1}, "net_bonds_gained_by_the_rest": {"Ge–O": 1}, "its_ligands": "It had 1 of its 1 ligand already.", "atoms_tried": 10, "largest_move_of_the_rest_Å": 0.86}, {"leaves_as": "GeO(g)", "its_unpaired_electrons_in_r²SCAN+rVV10": 0, "energy_eV": {"r²SCAN+rVV10": 2.58, "RPBE": 0.84, "rev-vdW-DF2": 1.75, "HSE06": 2.16}, "methods_on_the_sign": "they agree", "bonds_cut": {"Ge–Ge": 2, "Ge–O": 2}, "net_bonds_gained_by_the_rest": {"Ge–Ge": 1, "Ge–O": 1}, "its_ligands": "It had 1 of its 1 ligand already.", "atoms_tried": 9, "largest_move_of_the_rest_Å": 1.38}], "from_the_starting_surface": [{"leaves_as": "GeCl(g)", "its_unpaired_electrons_in_r²SCAN+rVV10": 1, "energy_eV": {"r²SCAN+rVV10": 4.72, "RPBE": 2.79, "rev-vdW-DF2": 3.57, "HSE06": 4.5}, "methods_on_the_sign": "they agree", "bonds_cut": {"Ge–Ge": 3}, "its_ligands": "It had 1 of its 1 ligand already.", "atoms_tried": 1, "largest_move_of_the_rest_Å": 0.38, "doubts": ["Some of these results are doubtful; see the notes after them."], "notes_on_the_results": {"doubts": ["It has little or no gap in r²SCAN+rVV10, and the mesh was chosen for a slab with one."]}}]}, "the_modified_layer": {"about": "All in r²SCAN+rVV10, as means over each group. For the surface's own atoms, two numbers are the values before and after the modification. Bonds are judged by distance. A back bond joins two of the starting surface's atoms, other than H and terminal groups, and counts as broken once it's 25% longer or another atom has gone into it. ICOHP (more negative for a stronger covalent bond, and not a bond energy) and the bond order ICOBI come from our DFT code's own, still provisional projection, and compare only between bonds of the same elements. Bader's charges are left out where their basins are in doubt. Löwdin's depend on the projection, and show only trends.", "added_atoms": [{"atoms": "2 O, bonded to 2 Ge, with at least one of those over 0.6 Å above it", "height_over_those_Å": -0.33, "Bader_charge_e": -1.3, "Löwdin_charge_e": -0.75, "O–Ge": {"length_Å": 1.794, "ICOHP_eV": -6.71, "ICOBI": 0.7}}, {"atoms": "1 O, bonded to 2 Ge", "height_over_those_Å": 0.37, "Bader_charge_e": -1.26, "Löwdin_charge_e": -0.73, "O–Ge": {"length_Å": 1.784, "ICOHP_eV": -7.02, "ICOBI": 0.74}}], "lowest_and_highest_added_atom_over_the_starting_top_Å": [-2.92, -1.96], "mean_distance_to_the_nearest_like_added_atom_Å": {"O": 2.52}, "the_surface's_atoms": [{"atoms": "2 Ge, bonded to 1 O of the added atoms", "rise_Å": 0.01, "Bader_charge_e": [0.26, 0.88], "change_of_Löwdin_charge_e": 0.43, "back_bonds_an_atom": {"before": 3.5, "kept": 2.5, "broken": 1.0}, "kept_back_bonds": {"to": "Ge", "length_Å": [2.439, 2.411], "ICOHP_eV": [-5.27, -5.42], "ICOBI": [0.867, 0.841]}}, {"atoms": "2 Ge, bonded to 2 O of the added atoms", "rise_Å": 0.22, "Bader_charge_e": [0.26, 1.46], "change_of_Löwdin_charge_e": 0.81, "back_bonds_an_atom": {"before": 3.5, "kept": 1.5, "broken": 2.0}, "kept_back_bonds": {"to": "Ge", "length_Å": [2.44, 2.404], "ICOHP_eV": [-5.27, -5.46], "ICOBI": [0.87, 0.821]}}], "broken_back_bonds_in_the_cell": 3}, "levels_eV": {"about": "The edges are the highest filled and lowest empty levels on the mesh, from the vacuum over the top face. The whole slab's are often states of its untreated back, so the upper half's take only levels with a third or more of their weight above about the starting slab's middle, and can jump by 1 eV or more as a level crosses that share. They are a thin slab's, which may be surface states, and aren't the bulk's ionisation energy or electron affinity.", "edges": {"r²SCAN+rVV10": {"before": {"whole_slab": [-6.13, -5.42], "upper_half": [-6.13, -5.42]}, "after": {"whole_slab": [-6.18, -5.31], "upper_half": [-6.18, -5.31]}}, "HSE06": {"before": {"whole_slab": [-6.38, -5.29], "upper_half": [-6.38, -5.29]}, "after": {"whole_slab": [-6.42, -5.17], "upper_half": [-6.42, -5.17]}}}, "rise_of_the_vacuum_level_over_the_held_atoms'_potential": {"r²SCAN+rVV10": -0.06, "RPBE": -0.06, "rev-vdW-DF2": -0.06, "HSE06": -0.07}}, "other_structures": {"others_that_r²SCAN+rVV10_relaxed_to_within_0.01_to_0.2_eV_a_cell": 2, "some_with_other_sites_or_bonds (which needn't be the next lowest)": [{"r²SCAN+rVV10_energy_above_this_one_eV_a_cell": 0.47, "added_atoms": "2 O bonded to 3 Ge, with at least one of those over 0.6 Å above it; 1 O bonded to 2 Ge, with at least one of those over 0.6 Å above it. Broken bonds of the surface's own: 4."}]}, "structure": {"about": "Relaxed in r²SCAN+rVV10, in Cartesian Å, and without its 36 deepest atoms.", "cell": [[12.0, 0.0, 0.0], [-6.0, 10.392, 0.0], [0.0, 0.0, 30.0]], "added": ["O -1.09 5.35 11.04", "O 0.92 6.68 10.40", "O -0.79 3.00 10.07"], "others": ["Cl -0.06 7.28 13.38", "Cl 9.91 3.14 13.08", "Cl 2.04 3.55 13.06", "Cl 1.87 10.30 12.99", "Cl 5.94 10.32 12.99", "Cl 3.91 0.07 12.98", "Cl -3.93 6.91 12.97", "Cl 3.99 6.93 12.97", "Cl 5.99 3.46 12.96", "Ge -0.57 7.01 11.34", "Ge 9.66 2.99 10.96", "Ge 2.10 3.55 10.92", "Ge 1.68 10.11 10.86", "Ge 5.87 10.38 10.84", "Ge 3.79 0.14 10.83", "Ge 4.12 6.90 10.82", "Ge 7.99 6.88 10.82", "Ge 6.03 3.43 10.80", "Ge 1.80 1.28 10.08", "Ge 8.04 4.56 10.07", "Ge -2.17 8.26 10.07", "Ge 9.69 0.77 10.05", "Ge 5.87 1.12 10.04", "Ge 4.07 4.60 10.04", "Ge 6.05 8.09 10.04", "Ge 0.13 4.54 9.99", "Ge 2.13 7.94 9.95", "Ge 9.96 1.13 7.64", "Ge 1.95 1.19 7.63", "Ge 8.02 4.59 7.63", "Ge -1.99 8.09 7.62", "Ge 5.97 1.15 7.60", "Ge 4.01 4.62 7.60", "Ge 6.02 8.07 7.60", "Ge 0.03 4.69 7.57", "Ge 2.04 8.10 7.53"]}, "run_times": ["r²SCAN+rVV10 relaxation of the starting surface in our DFT code, with other functionals' single points (72 atoms): 1,646 s on 16 vCPUs (AMD EPYC 9755).", "r²SCAN+rVV10 relaxations of a gas in our DFT code, with other functionals' single points, 6 runs (1 to 3 atoms): 29 to 800 s each on 8 vCPUs (AMD EPYC).", "relaxations with the treatment undone, on the learned potential PET-MAD-S (1.6): 24 s on 16 vCPUs (Intel Xeon 6975P-C).", "r²SCAN+rVV10 relaxations of the surfaces that products leave behind, in our DFT code, with other functionals' single points (70 atoms): 3,353 s on 16 vCPUs (AMD EPYC).", "HSE06 single points in our DFT code, from r²SCAN+rVV10's states, 2 runs (70 to 75 atoms): 119 to 127 s each on one H100.", "basin hopping on the learned potentials PET-MAD-XS and PET-MAD-S (1.6), 2 runs (75 atoms): 637 to 729 s each on 16 vCPUs (AMD EPYC, Intel Xeon).", "r²SCAN+rVV10 relaxations of a coverage's candidates in our DFT code, with other functionals' single points (75 atoms): 7,413 s on 16 vCPUs (Intel Xeon).", "r²SCAN+rVV10 relaxations of the surfaces that products leave behind, in our DFT code, with other functionals' single points (73 atoms): 4,546 s on 32 vCPUs (Intel Xeon Platinum 8488C).", "a look for atoms to remove, on the learned potential PET-MAD-S (1.6): 73 s on 32 vCPUs (AMD EPYC 9755)."]}